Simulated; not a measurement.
{"formula": "Ba5Os3O15Cl", "space_group": "P6_3cm", "property": "relaxed structure and formation energy", "method": {"name": "r²SCAN", "program": "dft", "known_error": "On oxides and halides in our tests, it missed measured formation enthalpies by 0.07 eV per atom and volumes by 1% on average. Its competing phases and elements may have used any of our builds. Put on one zero, their energies agreed within 0.13 meV per atom in nine of ten, but about one magnetic run in fifty ended in another state."}, "notes": ["A learned potential took the relaxation's first steps, and DFT finished it. No distortion of lower symmetry was looked for, except any that an order of spins or orbitals brings, so the crystal may be unstable against one.", "The values with spin–orbit coupling rest on a further run, with no atom moved and the spins started along c. All the others leave it out.", "The hull is built from a list of measured and predicted phases of these elements, in the same method. Most of those were relaxed by a learned potential and then loosely by DFT, which in a few left the potential's cell as it was.", "In our tests the cohesive energies of 22 transition metals missed by 0.4 eV per atom on average, and a compound carries its elements' errors in proportion.", "A label such as Ba1 counts that element's sites, in the structure's order.", "The formation energy is relative to bcc Ba, hcp Os, Cl₂ molecules and O₂ molecules.", "Our list of phases has no other structure of this formula, so none was compared.", "With spin–orbit coupling a gap in r²SCAN is usually too narrow, so it needn't be nearer the real one than the gap without.", "The magnetic orders were compared without spin–orbit coupling, which is strong on Os, and can change which is lowest.", "r²SCAN can choose the wrong magnetic order, or give one to a crystal that really has none."], "caution": "Some of these results are doubtful; see the notes after them.", "structure": {"cell": {"a": 10.954, "c": 7.853}, "sites": [["Ba", "4b", "1/3", "2/3", 0], ["Ba", "6c", 0.2639, 0, 0.2337], ["Os", "6c", 0.3886, 0, 0.7866], ["Cl", "2a", 0, 0, 0.4538], ["O", "6c", 0.2947, 0, 0.6109], ["O", "12d", 0.13, 0.5527, 0.2555], ["O", "12d", 0.1312, 0.3889, 0.9332]], "relaxed_in": "r²SCAN", "before_relaxation": {"source": "a calculated one from the Materials Project", "space_group": "P6_3cm", "cell": {"a": 11.115, "c": 7.975}, "sites": [["Ba", "4b", "1/3", "2/3", 0], ["Ba", "6c", 0.2649, 0, 0.2362], ["Os", "6c", 0.3879, 0, 0.7887], ["Cl", "2a", 0, 0, 0.4647], ["O", "6c", 0.2936, 0, 0.6135], ["O", "12d", 0.13, 0.5538, 0.2566], ["O", "12d", 0.1312, 0.3885, 0.9354]]}}, "values": {"formation_energy_eV_per_atom": -2.155, "energy_above_hull_meV_per_atom": 0, "cohesive_energy_eV_per_atom": 5.42, "band_gap_eV": 1.08, "gap_is_direct": false, "least_direct_gap_eV": 1.11, "density_g_per_cm3": 6.24, "volume_Å3_per_atom": 17.0, "magnetic_order": "ferromagnetic", "kind_of_order_is_decided_in_this_method": false, "net_moment_μB_per_formula_unit": 3.0, "formation_energy_with_spin_orbit_eV_per_atom": -2.155, "band_gap_with_spin_orbit_eV": 0.97, "dimensions_of_bonding": 3, "is_polar": true, "nearest_neighbours_Å": {"Os–O": 1.72, "Ba–O": 2.72, "Ba–Cl": 3.37}, "neighbours": {"Ba1": "9 O (3 at 2.72, 3 at 2.77 and 3 at 2.79 Å)", "Ba2": "9 O at 2.75 to 3.22 Å and 2 Cl at 3.37 and 3.63 Å", "Os": "5 O (1 at 1.72, 2 at 1.84 and 2 at 1.85 Å) [OsO₅ square pyramid]", "Cl": "6 Ba (3 at 3.37 and 3 at 3.63 Å)", "O1": "1 Os at 1.72 Å and 3 Ba (1 at 2.98 and 2 at 3.22 Å)", "O2 and O3": "1 Os at 1.84 to 1.85 Å and 3 Ba at 2.72 to 2.90 Å"}, "shortest_distances_of_other_pairs_Å": {"Ba–Os": 3.77, "Ba–Ba": 3.93}, "lowest_mixture_of_other_formulas": [{"formula": "Ba2OsO6", "space_group": "P-3m1", "share_of_atoms": 0.75, "formation_energy_eV_per_atom": -2.123, "structure_is_from": "our own calculations"}, {"formula": "BaOs2O6", "space_group": "P-1", "share_of_atoms": 0.188, "formation_energy_eV_per_atom": -1.703, "structure_is_by_analogy": true}, {"formula": "BaCl2", "space_group": "Fm-3m", "share_of_atoms": 0.062, "formation_energy_eV_per_atom": -2.951, "structure_is_from": "the Materials Project"}], "energy_above_that_mixture_meV_per_atom": -59}, "measured": ["Measured: density 6.29 g/cm³ (apatite)."], "notes_on_the_results": {"notes": ["The lowest orders that were compared lie within 1 meV per magnetic atom of each other, so in this method the crystal would order only below about 10 K, if at all, unless other pairs of spins couple more strongly.", "Through its 9 O, Ba1 shares faces with 2 Ba, edges with 6 Ba and 3 Os, and corners with 3 Os. Through its 2 Cl and 9 O, Ba2 shares faces with 6 Ba, edges with 4 Ba and 4 Os, and corners with 2 Ba and 1 Os. Through its 5 O, Os shares edges with 6 Ba, and corners with 3 Ba.", "The BaCl₂ in the mixture lies 4 meV per atom below its usual form, which is in space group Pnma (COD 1528836).", "The relaxed crystal is itself among the listed phases, one from the Materials Project, and the Materials Project or the COD lists a sample in its space group.", "The magnetic order is undecided, since the lowest states are too close to rank with confidence.", "The band gap runs from the top of the valence bands at M in the majority spin to the bottom of the conduction bands at Γ in the other. The least direct gap within one spin lies at K.", "Its band edges weren't searched for again with spin–orbit coupling, so its gap with that may be too wide.", "Without a U, the gap in r²SCAN of a compound with moments on an open d shell can be several times too narrow."]}, "run_times": {"relaxation_and_ground_state": ["The learned potential PET-MAD, first guess at the structure, which DFT may not use (48 atoms): 20 s on 4 vCPUs (AMD EPYC).", "r²SCAN single point, 19 runs (spin-polarised): from 20 s (48 atoms, 3×3×3 k-mesh, light settings) to 95 s (48 atoms, 80 k-points) on 16 vCPUs (AMD EPYC), summing to 14 min.", "r²SCAN single point (48 atoms, 3×3×3 k-mesh, light settings): 34 s on 4 vCPUs (AMD EPYC).", "r²SCAN relaxation (48 atoms, 3×3×3 k-mesh, spin-polarised, 6 steps): 45 s on 16 vCPUs (AMD EPYC).", "r²SCAN single point with band energies, 3 runs (48 atoms, spin-polarised): from 33 s (12 k-points, bands at 12 k-points) to 76 s (80 k-points, bands at 18 k-points) on 16 vCPUs (AMD EPYC), summing to 3.0 min.", "r²SCAN+SOC single point with band energies (48 atoms, 12 k-points, bands at 12 k-points): 83 s on 16 vCPUs (AMD EPYC).", "Together these used 5.1 vCPU-hours."]}}